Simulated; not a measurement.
{"formula": "BaZnSiO4", "space_group": "P6_3", "property": "band gap", "method": {"name": "HSE06, without phonons or spin–orbit coupling, but for the values that name the coupling", "program": "dft"}, "notes": ["HSE06's band edges were sought on its k-mesh, at points where the ground state's bands lie at or near their edges, and where its own levels pointed to a narrower gap. So a place that symmetry doesn't fix is usually taken from those bands, and is only rough.", "Coordinates of k are in the reciprocal axes of the conventional cell."], "values": {"band_gap_eV": 5.47, "gap_type": "indirect", "valence_top_at": "near k = (0, 0, 0.2)", "conduction_bottom_at": "Γ", "least_direct_gap_eV": 5.51, "least_direct_gap_at": "near k = (0, 0, 0.03)", "band_gap_with_spin_orbit_eV": 5.46}, "structure": {"cell": {"a": 9.097, "c": 8.727}, "sites": [["Ba", "2a", 0, 0, 0], ["Ba", "2b", "1/3", "2/3", 0.0291], ["Ba", "2b", "1/3", "2/3", 0.5301], ["Zn", "6c", 0.0107, 0.3299, 0.2171], ["Si", "6c", 0.0119, 0.3399, 0.8185], ["O", "6c", 0.0657, 0.3486, 0.9979], ["O", "6c", 0.0882, 0.2344, 0.7297], ["O", "6c", 0.0957, 0.5349, 0.757], ["O", "6c", 0.1945, 0.7616, 0.3009]], "relaxed_in": "r²SCAN", "starting_structure": "a calculated one from the Materials Project"}, "ground_state": {"method": "r²SCAN", "program": "dft", "energy_above_hull_meV_per_atom": 10, "band_gap_eV": 4.29, "magnetic_order": "none"}, "notes_on_the_results": {"notes": ["At their nearest, the two edges' k-points lie 0.14 Å⁻¹ apart.", "The gap with spin–orbit coupling is HSE06's, less the 0.01 eV that the coupling takes from the gap in r²SCAN on this structure."], "on_the_method": {"known_error": "In our tests on crystals other than halides to which it gave 4 to 6 eV, HSE06 missed 14 measured band gaps by 0.4 eV on average, nearly always too narrow, and 28 edges of absorption by as much, either way."}}, "run_times": {"this_property": ["HSE06 single point with band energies (42 atoms, 12 k-points, bands at 6 k-points): 64 s on 16 vCPUs (AMD EPYC).", "r²SCAN+SOC single point with band energies (42 atoms, 3×3×3 k-mesh, with a search for the band edges over many further k-points): 2.4 min on 16 vCPUs (AMD EPYC).", "Together these used 55 vCPU-minutes.", "Of these, the runs added for a study of the band edges with spin–orbit coupling (methods run: r²SCAN+SOC) used 38 vCPU-minutes.", "A calculation may also rest on runs that weren't added for it."]}}